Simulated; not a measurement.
{"formula": "KBaCoH6", "space_group": "F-43m", "property": "refractive index and optical absorption", "method": {"name": "r²SCAN by independent particles, moved to HSE06's gap, without excitons, local fields, phonons or spin–orbit coupling", "program": "dft"}, "notes": ["The onsets share the error of HSE06's gap. In our tests on eight compounds of Cr, Fe, Co or Ni without moments, HSE06's gap was always wider than the measured one, by 0.5 to 2.3 eV, about as much as it lay above plain r²SCAN's.", "The remaining notes are on the crystal's structure and ground state.", "The gap in r²SCAN is typically 20 to 30% too narrow, by our tests."], "caution": "Some of these results are doubtful; see the notes after them.", "structure": {"cell": {"a": 7.812}, "sites": [["K", "4a", 0, 0, 0], ["Ba", "4b", 0.5, 0.5, 0.5], ["Co", "4c", 0.25, 0.25, 0.25], ["H", "24g", 0.0515, 0.25, 0.25]], "relaxed_in": "r²SCAN", "starting_structure": "a calculated one, made by putting other elements into a structure from the Materials Project or the Crystallography Open Database and relaxing it with the learned potential PET-OMat"}, "values": {"refractive_index_at_long_wavelengths": 1.78, "electronic_permittivity": 3.18, "refractive_index_at_589_nm": 1.82, "abbe_number": 34, "onset_of_direct_absorption_at_1_per_μm_eV": 4.45, "onset_above_band_gap_eV": 0.15, "onset_of_direct_absorption_at_10_per_μm_eV": 5.86, "direct_absorption_at_589_nm_per_μm": 0, "efficiency_of_an_ideal_solar_cell_0.5_μm_thick_by_direct_absorption_percent": 0.0}, "ground_state": {"method": "r²SCAN", "program": "dft", "energy_above_hull_meV_per_atom": 0, "magnetic_order": "none"}, "notes_on_the_results": {"notes": ["The shift to HSE06's gap, of 1.96 eV, is probably set by d or f levels. It would then be false for the other transitions, and this spectrum far from the real one.", "Every transition is moved up by 1.96 eV, which makes the least direct gap 4.35 eV, as in HSE06. The band gap in HSE06 is 4.29 eV, and without phonons nothing is absorbed between the two.", "The transition across r²SCAN's least direct gap, at X, is weak: its Kane energy 2|p|²/m is 0.03 eV, as a mean over polarisations. That is summed over the 2 transitions within about 0.03 eV of the lowest. The first transition at that point whose mean Kane energy is 1 eV or more lies 1.35 eV higher.", "Up to 11 eV, the mean ε₂, smoothed by 0.1 eV, has peaks of 5.0 at 6.8 eV, 6.4 at 7.4 eV, 3.8 at 9.1 eV and 3.8 at 9.8 eV.", "If this gap lies between the filled and the empty d levels of Co, HSE06 may overstate it, since in pyrite it sets such levels over 1 eV farther apart than GW does (Zhang and Jiang, 2021, Front. Chem. 9, 747972). The onsets would then be too high, and the index too low."], "on_the_method": {"known_error": "In our test on pyrite, in which so large a shift was set by d levels, this method put the edge of absorption over 1 eV too high."}}, "run_times": {"this_property": ["HSE06 single point (9 atoms, 4×4×4 k-mesh): 12 s on 16 vCPUs (Intel Xeon).", "r²SCAN single point with independent-particle optics (9 atoms, 5×5×5 k-mesh, 58 bands, k·p interpolation between the k-points): 13 s on 4 vCPUs (AMD EPYC).", "r²SCAN single point with independent-particle optics (9 atoms, 5×5×5 k-mesh, 1 k-point for the optics, 24 empty bands): 5 s on 4 vCPUs (AMD EPYC).", "Together these used 4.4 vCPU-minutes."]}}